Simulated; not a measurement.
{"formula": "BaAs", "space_group": "Immm", "property": "refractive index and optical absorption", "method": {"name": "r²SCAN+rVV10 by independent particles, moved to HSE06's gap, without excitons, local fields, phonons or spin–orbit coupling", "program": "dft", "known_error": "In our tests on 54 crystals with direct gaps over 1.2 eV, it missed the refractive index measured below the gap by 3% on average, while Abbe numbers were about a quarter too high, and absorption near the edge was often only half the measured."}, "notes": ["Local fields, which are strong in a molecule or a molecular ion, would lower the index most along its bonds, and can halve the birefringence.", "Coordinates of k are in the reciprocal axes of the conventional cell."], "caution": "The crystal's structure or ground state is in some doubt; see the notes after the results.", "values": {"refractive_index_at_long_wavelengths": 2.68, "electronic_permittivity": 7.2, "refractive_index_at_589_nm": 3.02, "refractive_index_at_589_nm_by_polarisation": {"along a": 2.7, "along b": 3.34, "along c": 2.99}, "birefringence_at_long_wavelengths": 0.321, "birefringence_at_589_nm": 0.639, "abbe_number": null, "onset_of_direct_absorption_at_1_per_μm_eV": 1.37, "onset_above_band_gap_eV": 0.61, "onset_of_direct_absorption_at_10_per_μm_eV": 2.19, "direct_absorption_at_589_nm_per_μm": 9.2, "efficiency_of_an_ideal_solar_cell_0.5_μm_thick_by_direct_absorption_percent": 14.5}, "structure": {"cell": {"a": 4.859, "b": 7.247, "c": 8.543}, "sites": [["Ba", "4i", 0, 0, 0.2706], ["As", "4g", 0, 0.3293, 0]], "relaxed_in": "r²SCAN+rVV10", "starting_structure": "a calculated one from the Open Quantum Materials Database"}, "ground_state": {"method": "r²SCAN+rVV10", "program": "dft", "energy_above_hull_meV_per_atom": 48, "magnetic_order": "none"}, "notes_on_the_results": {"notes": ["Every transition is moved up by 0.35 eV, which makes the least direct gap 1.19 eV, as in HSE06. The band gap in HSE06 is 0.75 eV, and without phonons nothing is absorbed between the two.", "The transition across r²SCAN+rVV10's least direct gap, at the zone-boundary point k = (0, 0, 1), is forbidden or nearly so: its Kane energy 2|p|²/m is under 0.01 eV. The first transition at that point whose mean Kane energy is 1 eV or more lies 1.39 eV higher.", "Some polarisation reaches 1 per μm at 1.33 eV, and at 1.84 eV all of them do, a spread of 0.52 eV. By axis, it is first reached at 1.33 eV along a, 1.35 eV along b and 1.84 eV along c.", "Up to 8 eV, the mean ε₂, smoothed by 0.1 eV, has peaks of 3.8 at 2.4 eV and 12 at 4.3 eV.", "Light of 589 nm lies above the direct gap, so the index there is the real part of a complex one, which we haven't tested and which can change fast with the wavelength. The mean index doesn't rise from 656 nm to 486, where it is 3.02 and 2.79, so it has no Abbe number.", "Sunlight (AM1.5G) offers 57.4 mA/cm² above the band gap of 0.75 eV, of which a film 500 nm thick on a mirror, with no reflection at its front, absorbs 34.2 by direct transitions. With only the radiative loss of a perfect absorber with that gap, a film's efficiency would be 14.5%. With so indirect a gap a real film also absorbs with a phonon's help, as silicon does, and could be far more efficient.", "The onsets share the error of HSE06's gap. In our tests on 27 semiconductors to which it gave under 1 eV, HSE06 missed the measured gap by 0.2 eV on average.", "The remaining notes are on the crystal's structure and ground state.", "Another structure of this formula, one built by analogy with a form of SrAs, in space group P-62m, lies 47 meV per atom below the crystal.", "In r²SCAN+rVV10, a gap as narrow as this crystal's is often half the real one, or less."]}, "run_times": {"this_property": ["HSE06 single point with band energies (4 atoms, 144 k-points, bands at 4 k-points): 12 s on 16 vCPUs (AMD EPYC).", "r²SCAN+rVV10 single point with independent-particle optics (4 atoms, 256 k-points, 128-point k-mesh for the optics, 62 bands, k·p interpolation between the k-points): 29 s on 4 vCPUs (AMD EPYC).", "r²SCAN+rVV10 single point with independent-particle optics (4 atoms, 256 k-points, 1 k-point for the optics, 18 empty bands): 13 s on 4 vCPUs (AMD EPYC).", "Together these used 6.0 vCPU-minutes."]}}